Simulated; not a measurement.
{"formula": "La3RuSb", "space_group": "Pnma", "property": "Mössbauer parameters", "of": {"nucleus": "121Sb"}, "method": {"name": "r²SCAN+rVV10", "program": "dft", "known_error": "In our tests its isomer shifts missed 16 measured ones by 0.5 mm/s on average, and its quadrupole couplings missed 83 measured ones of various elements, three of them Sb's, by 10% in the median."}, "notes": ["The parameters are for atoms at rest. Velocities are for the γ ray of 37.13 keV. The coupling is eQVzz, for the ground level's tabulated quadrupole moment Q of −543 mb (Stone, IAEA, INDC(NDS)-0833, 2021).", "The isomer shift is against InSb, from the density at the nucleus by a straight line that is fitted to the measured shifts of 16 sites. In our tests that line put InSb itself at +0.47 mm/s, and not at zero. How well it ranks similar crystals hasn't been tested.", "Spin–orbit coupling is left out, which can move the gradients at and beside Sb. In our tests it moved some heavy elements' by next to nothing, and Bi's in Bi₂Se₃ by over half."], "values": {"sites": {"Sb": {"isomer_shift_mm_per_s": 1.33, "quadrupole_coupling_mm_per_s": 0.58, "Vzz_1e21_V_per_m2": -1.33, "asymmetry": 0.38, "Vzz_axis": "at 48° to its shortest bond (to La)"}}}, "structure": {"cell": {"a": 8.419, "b": 4.629, "c": 15.37}, "sites": [["La", "4c", 0.0291, 0.25, 0.107], ["La", "4c", 0.1472, 0.25, 0.5063], ["La", "4c", 0.3015, 0.25, 0.7893], ["Ru", "4c", 0.1668, 0.25, 0.9316], ["Sb", "4c", 0.4156, 0.25, 0.1752]], "relaxed_in": "r²SCAN+rVV10", "starting_structure": "a calculated one from the Alexandria database"}, "ground_state": {"method": "r²SCAN+rVV10", "program": "dft", "energy_above_hull_meV_per_atom": 0, "magnetic_order": "none"}, "notes_on_the_results": {"notes": ["By Löwdin's projections, Sb's valence shell holds 1.54 s and 3.88 p electrons, of which the p orbital along the axis of Vzz holds 1.30 electrons, and the two across it 1.29 each on average. These counts move charge from anions to cations, so they compare only between sites with like neighbours, and to about 0.03 electron. In our tests an imbalance of under 0.2 electron followed the gradient poorly. In a few test crystals an s electron was worth about −19 mm/s of shift, and a p electron +1."]}, "run_times": {"this_property": ["r²SCAN+rVV10 single point with electric field gradients, 2 runs (20 atoms): 18 s (162 k-points) and 41 s (300 k-points) on 16 vCPUs (AMD EPYC).", "r²SCAN+rVV10 single point (20 atoms, 162 k-points): 43 s on 16 vCPUs (AMD EPYC).", "Together these used 27 vCPU-minutes."]}}